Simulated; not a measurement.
{"material": "amorphous SiO₂/largely crystalline HfO₂ with an oxide layer of 50% Li and 50% U", "family": "dipole layers between amorphous silica and largely crystalline hafnia", "design": {"dopant": "Li", "codopant": "U", "share": 50}, "added_cations_1e14_per_cm2": {"Li": 3.63, "U": 3.63}, "method": "Learned potentials made this structure. NEP89 quenched the two films, and PET-MAD relaxed them, and then, with every mass set to 25 u, melted the middle of the stack at 5000 K, held it at 3200 K for 4.5 ps, cooled it to 1400 K in 9 ps and then to 100 K, and relaxed it. r²SCAN at 500 eV (PAW, Γ point, dipole correction) then relaxed it for up to 12 steps, towards 0.12 eV/Å. Atoms tagged 0 stayed where the potentials put them, and those tagged 2 moved as one body. The undoped stacks' and crystalline oxides' values were calculated beforehand in the DFT code, with the same PAW files. A threshold shift is the vacuum step of a blank, which is the same stack with a layer of HfO₂, less this stack's.", "check_against_measurements": "This method missed its check: for six elements, differences between mean shifts were 0.32 V off, where 0.25 was allowed and predicting no change gives 0.44. That supports a large change's direction, and not its size. The other quantities are unchecked. No measured shift was compared for Li. No measured shift was compared for U.", "limits": "There is no silicon channel, gate metal or fixed charge, and the layer was put at the interface by hand. The potentials have no explicit long-range electrostatics. PET-MAD's energies favour large dipoles more than r²SCAN's do, so it probably exaggerates differences between layers. The slab's free faces can set its gap. The melt's height is fixed by an assumed volume for each oxide, which the added thickness mostly repeats.", "note": "This is one small glass. Its step scatters from glass to glass by 0.6 to 1.2 V, depending on the layer, so only the mean of many is a prediction. A state's shares are as the DFT code divides it among the atoms, and another division would give other shares.", "zero_of_the_shifts": "The blank only adds HfO₂ to HfO₂, which should shift nothing, yet its vacuum step lies 0.26 ± 0.05 V from that of the stack with no layer, for an unknown cause. So the zero of these shifts is unsure by about that much, and those from the blank were mostly more negative than the measured ones.", "threshold_shift_of_all_cells_V": {"mean": -0.603, "standard_error": 0.077, "cells": 122, "mean_from_the_stack_with_no_layer": -0.338}, "r2SCAN": {"vacuum_step_hafnia_less_silica_eV": -0.625, "slab_gap_eV": 1.398, "highest_filled_state_shares": {"O": 0.96, "Si": 0.0, "Hf": 0.04, "U": 0.0, "Li": 0.0}, "lowest_empty_state_shares": {"O": 0.12, "Si": 0.0, "Hf": 0.01, "U": 0.88, "Li": 0.0}, "threshold_shift_V": -0.67, "largest_force_left_eV_per_angstrom": 0.045, "dopants": {"Li": {"effective_coordination_number": 3.05, "oxygen_bond_angstrom": 2.0, "share_of_its_oxygens_on_Si": 0.36, "share_of_its_oxygens_on_Hf": 0.64}, "U": {"effective_coordination_number": 5.34, "oxygen_bond_angstrom": 2.065, "share_of_its_oxygens_on_Si": 0.29, "share_of_its_oxygens_on_Hf": 0.57}}, "Si_O_Si_bridges": 43, "oxygens_on_one_Si": 10, "O_O_bonds": 0}, "structure_from_the_learned_potentials": {"cell_angstrom": [10.5, 10.5, 29.0], "elements": "O O Si O O O O Si O O O Si O O O Si O Si Si O O O O O O O Si O Si Si O O O Si O O Si O Si O Si O O O O Si O O Si O Si O O O O Si O O Si O O Si Si O O Si Si O Si Si O O O O Hf O O O O O O O O O Hf Hf O Hf Hf O O Hf O Hf O O O Hf O Hf Hf O O O O O O Hf Hf O O O Hf Hf O O Hf O Hf O O Hf O O O Hf O O O O Hf Hf O Hf O O O Hf O O O O Hf Hf U O Li O O O U O O Li O U O O O O O Li O Li U O", "tags": "1000100110000110010010110010011010101111100110011111001110000100111100112212111222122212111221121121212122212211121212112222122111122211211121211111111111111111111111", "positions_angstrom": [[6.54, 9.192, 9.923], [10.329, 9.98, 5.489], [3.38, 1.358, 6.192], [6.757, 5.049, 8.386], [0.806, 9.187, 9.884], [6.169, 8.656, 5.689], [4.841, 9.188, 7.871], [4.222, 7.016, 10.901], [6.582, 4.74, 13.79], [3.032, 5.545, 5.264], [8.821, 7.913, 5.565], [7.364, 7.682, 6.232], [7.902, 3.769, 6.417], [8.67, 7.749, 10.259], [3.171, 2.398, 10.551], [0.332, 0.782, 6.307], [10.494, 8.426, 7.597], [4.1, 2.084, 9.251], [10.331, 9.633, 8.686], [9.469, 2.91, 8.413], [8.969, 5.204, 9.904], [4.723, 3.605, 9.013], [4.8, 6.167, 9.649], [4.9, 0.692, 9.699], [10.488, 4.592, 6.709], [1.016, 7.548, 5.298], [9.903, 3.907, 9.64], [3.54, 8.05, 5.926], [9.413, 3.357, 6.852], [6.436, 5.419, 12.354], [9.322, 1.738, 13.323], [0.295, 0.471, 7.911], [9.758, 3.088, 11.011], [10.304, 8.426, 5.967], [5.197, 6.553, 12.203], [1.853, 0.997, 5.872], [0.969, 9.921, 11.312], [7.793, 6.281, 12.117], [2.658, 1.7, 11.924], [10.283, 0.53, 11.261], [10.251, 1.957, 12.04], [9.912, 2.078, 5.985], [6.963, 6.157, 5.929], [6.241, 4.462, 11.03], [0.853, 4.534, 9.185], [3.625, 4.202, 6.03], [1.872, 6.428, 7.429], [2.72, 6.534, 11.244], [7.833, 8.6, 9.183], [4.163, 8.576, 10.406], [5.656, 4.794, 9.545], [0.83, 8.915, 12.537], [3.558, 1.579, 7.799], [3.666, 2.724, 5.34], [3.606, 1.779, 13.224], [5.03, 9.581, 9.447], [2.217, 0.315, 15.125], [4.324, 0.111, 5.725], [2.386, 6.914, 5.946], [5.187, 4.408, 6.398], [7.48, 7.823, 7.832], [8.986, 6.359, 11.032], [4.714, 9.126, 6.27], [2.556, 3.998, 7.254], [0.779, 7.366, 14.69], [8.939, 0.434, 14.295], [3.52, 1.159, 14.745], [1.268, 2.362, 12.412], [6.7, 4.818, 6.775], [1.29, 4.928, 7.665], [10.353, 6.387, 11.854], [8.769, 9.89, 8.963], [6.32, 5.853, 23.672], [1.07, 8.607, 21.911], [2.874, 3.096, 17.444], [1.062, 5.879, 21.72], [2.816, 4.679, 20.172], [5.931, 9.143, 12.744], [9.716, 4.535, 20.06], [4.574, 8.609, 21.899], [4.572, 0.634, 21.714], [6.32, 0.603, 23.667], [5.019, 9.808, 17.62], [2.818, 5.854, 23.666], [9.823, 9.727, 22.209], [8.068, 1.89, 23.304], [1.173, 3.599, 18.612], [8.069, 7.139, 23.301], [1.04, 8.707, 19.44], [2.384, 5.132, 16.533], [10.154, 7.106, 19.704], [4.57, 1.892, 23.298], [4.569, 3.358, 21.909], [9.662, 3.296, 18.23], [6.787, 6.391, 16.163], [9.82, 8.292, 23.736], [9.998, 1.319, 18.152], [6.401, 3.513, 18.478], [6.318, 8.294, 23.723], [4.393, 0.199, 19.299], [4.57, 7.144, 23.293], [9.367, 3.606, 16.246], [6.318, 3.044, 23.733], [6.339, 10.146, 20.051], [1.066, 3.355, 21.908], [9.817, 5.85, 23.672], [8.076, 8.604, 21.911], [8.221, 0.414, 19.5], [9.815, 4.474, 22.201], [9.816, 3.042, 23.729], [1.371, 2.677, 16.208], [7.596, 0.115, 17.585], [8.357, 6.165, 19.599], [2.816, 4.475, 22.201], [6.617, 9.111, 15.641], [2.823, 8.293, 23.722], [4.392, 5.765, 19.606], [9.823, 0.601, 23.68], [7.633, 4.717, 15.592], [4.5, 4.29, 18.205], [2.817, 3.043, 23.728], [2.823, 9.726, 22.198], [8.075, 0.628, 21.723], [4.571, 5.879, 21.716], [5.432, 1.729, 18.436], [1.068, 1.89, 23.3], [2.824, 0.602, 23.665], [6.666, 3.089, 16.523], [9.808, 9.791, 20.074], [6.289, 4.964, 20.043], [0.932, 0.702, 16.837], [6.32, 4.475, 22.203], [8.066, 3.35, 21.909], [1.067, 7.141, 23.3], [7.989, 4.817, 18.07], [2.779, 1.231, 18.191], [8.067, 5.878, 21.72], [1.035, 5.471, 19.505], [8.712, 9.553, 13.528], [4.733, 7.163, 18.33], [1.065, 0.632, 21.72], [4.775, 0.093, 14.784], [6.326, 9.727, 22.198], [6.222, 7.932, 17.308], [1.577, 6.927, 12.949], [1.511, 5.019, 13.865], [0.984, 9.536, 14.45], [7.546, 1.042, 14.957], [3.25, 8.03, 13.407], [7.53, 7.704, 18.744], [5.155, 8.426, 14.226], [2.394, 0.158, 11.482], [4.384, 7.704, 15.748], [7.658, 9.424, 12.045], [4.08, 2.188, 15.879], [0.576, 5.054, 15.719], [10.103, 0.194, 15.393], [0.013, 5.592, 17.57], [7.981, 2.419, 19.274], [1.079, 9.363, 17.642], [2.247, 7.023, 19.088], [3.099, 7.051, 17.224], [2.81, 9.632, 20.065], [9.222, 7.763, 14.298], [6.162, 0.772, 16.402], [9.294, 5.686, 14.851]]}, "structure_after_r2SCAN": {"cell_angstrom": [10.5, 10.5, 29.0], "elements": "O O Si O O O O Si O O O Si O O O Si O Si Si O O O O O O O Si O Si Si O O O Si O O Si O Si O Si O O O O Si O O Si O Si O O O O Si O O Si O O Si Si O O Si Si O Si Si O O O O Hf O O O O O O O O O Hf Hf O Hf Hf O O Hf O Hf O O O Hf O Hf Hf O O O O O O Hf Hf O O O Hf Hf O O Hf O Hf O O Hf O O O Hf O O O O Hf Hf O Hf O O O Hf O O O O Hf Hf U O Li O O O U O O Li O U O O O O O Li O Li U O", "tags": "1000100110000110010010110010011010101111100110011111001110000100111100112212111222122212111221121121212122212211121212112222122111122211211121211111111111111111111111", "positions_angstrom": [[6.515, 9.252, 9.899], [10.329, 9.98, 5.489], [3.38, 1.358, 6.192], [6.757, 5.049, 8.386], [0.779, 9.246, 9.92], [6.169, 8.656, 5.689], [4.841, 9.188, 7.871], [4.165, 7.06, 10.844], [6.438, 4.916, 13.781], [3.032, 5.545, 5.264], [8.821, 7.913, 5.565], [7.364, 7.682, 6.232], [7.902, 3.769, 6.417], [8.622, 7.835, 10.266], [3.047, 2.444, 10.456], [0.332, 0.782, 6.307], [10.494, 8.426, 7.597], [4.067, 2.108, 9.241], [10.331, 9.633, 8.686], [9.469, 2.91, 8.413], [8.969, 5.316, 9.781], [4.723, 3.605, 9.013], [4.762, 6.201, 9.597], [4.855, 0.724, 9.719], [10.488, 4.592, 6.709], [1.016, 7.548, 5.298], [9.857, 3.971, 9.6], [3.54, 8.05, 5.926], [9.413, 3.357, 6.852], [6.367, 5.521, 12.311], [9.18, 1.872, 13.256], [0.295, 0.471, 7.911], [9.571, 3.199, 10.974], [10.304, 8.426, 5.967], [5.177, 6.688, 12.131], [1.853, 0.997, 5.872], [0.861, 10.024, 11.335], [7.774, 6.277, 12.049], [2.513, 1.85, 11.862], [10.176, 0.628, 11.216], [10.104, 2.068, 11.975], [9.912, 2.078, 5.985], [6.963, 6.157, 5.929], [6.164, 4.515, 11.03], [0.843, 4.534, 9.181], [3.625, 4.202, 6.03], [1.872, 6.428, 7.429], [2.68, 6.551, 11.221], [7.804, 8.654, 9.158], [4.101, 8.62, 10.361], [5.623, 4.827, 9.526], [0.665, 9.018, 12.561], [3.558, 1.579, 7.799], [3.666, 2.724, 5.34], [3.446, 2.074, 13.151], [4.995, 9.62, 9.438], [2.006, 0.611, 15.038], [4.324, 0.111, 5.725], [2.386, 6.914, 5.946], [5.187, 4.408, 6.398], [7.48, 7.823, 7.832], [8.954, 6.416, 10.964], [4.714, 9.126, 6.27], [2.556, 3.998, 7.254], [0.755, 7.509, 14.696], [8.744, 0.611, 14.245], [3.32, 1.433, 14.654], [1.114, 2.52, 12.296], [6.7, 4.818, 6.775], [1.29, 4.928, 7.665], [10.34, 6.474, 11.748], [8.759, 9.919, 8.905], [6.036, 6.23, 23.536], [0.785, 8.984, 21.775], [2.671, 3.448, 17.354], [0.777, 6.257, 21.584], [2.537, 5.01, 20.009], [5.806, 9.351, 12.666], [9.444, 4.893, 19.917], [4.289, 8.986, 21.764], [4.288, 1.011, 21.579], [6.036, 0.98, 23.531], [4.775, 10.208, 17.493], [2.533, 6.232, 23.53], [9.538, 10.104, 22.073], [7.784, 2.267, 23.168], [0.877, 3.981, 18.385], [7.784, 7.516, 23.166], [0.764, 9.071, 19.351], [2.157, 5.511, 16.523], [9.877, 7.472, 19.616], [4.285, 2.269, 23.162], [4.284, 3.735, 21.773], [9.37, 3.614, 18.176], [6.483, 6.766, 16.038], [9.535, 8.669, 23.6], [9.765, 1.673, 18.04], [6.129, 3.869, 18.388], [6.033, 8.672, 23.588], [4.122, 0.563, 19.202], [4.285, 7.521, 23.157], [9.182, 3.936, 16.182], [6.033, 3.422, 23.597], [6.061, 10.487, 19.912], [0.781, 3.732, 21.773], [9.532, 6.227, 23.536], [7.791, 8.981, 21.775], [7.934, 0.757, 19.41], [9.53, 4.851, 22.066], [9.532, 3.42, 23.593], [1.232, 3.031, 16.034], [7.325, 0.48, 17.473], [8.095, 6.531, 19.478], [2.532, 4.852, 22.066], [6.426, 9.432, 15.551], [2.539, 8.671, 23.587], [4.099, 6.134, 19.478], [9.539, 0.979, 23.545], [7.432, 5.099, 15.578], [4.274, 4.684, 18.048], [2.533, 3.421, 23.593], [2.538, 10.104, 22.062], [7.791, 1.006, 21.588], [4.286, 6.256, 21.58], [5.116, 2.123, 18.35], [0.784, 2.268, 23.165], [2.54, 0.98, 23.53], [6.47, 3.371, 16.442], [9.528, 10.156, 19.935], [6.017, 5.333, 19.906], [0.721, 1.041, 16.756], [6.035, 4.853, 22.067], [7.782, 3.728, 21.773], [0.782, 7.518, 23.164], [7.711, 5.168, 17.914], [2.487, 1.597, 18.088], [7.783, 6.256, 21.584], [0.767, 5.849, 19.365], [8.528, 9.716, 13.501], [4.458, 7.583, 18.267], [0.781, 1.009, 21.584], [4.575, 0.365, 14.665], [6.042, 10.104, 22.062], [5.953, 8.308, 17.232], [1.506, 7.042, 12.897], [1.334, 5.225, 13.795], [0.851, 9.679, 14.495], [7.348, 1.285, 14.852], [3.164, 8.215, 13.247], [7.292, 8.071, 18.623], [5.009, 8.688, 14.157], [2.276, 0.269, 11.563], [4.127, 8.121, 15.689], [7.542, 9.538, 11.966], [3.89, 2.453, 15.8], [0.371, 5.316, 15.705], [9.887, 0.41, 15.365], [-0.256, 6.056, 17.466], [7.694, 2.754, 19.181], [0.881, 9.704, 17.539], [1.988, 7.399, 19.01], [2.799, 7.591, 17.156], [2.532, 10.01, 19.936], [9.071, 7.989, 14.287], [5.924, 1.152, 16.282], [9.07, 6.038, 14.821]]}, "run_times": ["melt and quench of 2 cells with the learned potential PET-MAD, 64 runs (166 atoms): 2,204 to 5,526 s each on 4 vCPUs (AMD EPYC, Intel Xeon).", "r²SCAN relaxation, 127 runs (166 atoms): 460 to 5,782 s each on 16 vCPUs (AMD EPYC, Intel Xeon).", "HSE06 single point, 4 runs (166 atoms): 668 to 1,312 s each on 16 vCPUs (AMD EPYC, Intel Xeon)."]}